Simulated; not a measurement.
{"formula": "La2SeCl2", "space_group": "R-3m", "property": "relaxed structure and formation energy", "method": {"name": "r²SCAN+rVV10", "program": "dft", "known_error": "On layered crystals in our tests, it missed measured formation enthalpies by 0.08 eV per atom and volumes by 1.9% on average. Its competing phases and elements may have used any of our builds. Put on one zero, their energies agreed within 0.13 meV per atom in nine of ten, but about one magnetic run in fifty ended in another state."}, "notes": ["The hull is built from a list of measured and predicted phases of these elements, in the same method. Most of those were relaxed by a learned potential and then loosely by DFT, which in a few left the potential's cell as it was.", "The states at the Fermi level are averaged over about 0.1 eV.", "The formation energy is relative to double hcp La, trigonal Se and Cl₂ molecules.", "Our list of phases has no other structure of this formula, so none was compared."], "values": {"formation_energy_eV_per_atom": -2.414, "energy_above_hull_meV_per_atom": 35, "cohesive_energy_eV_per_atom": 5.17, "band_gap_eV": 0.0, "states_at_fermi_level_per_eV_per_atom": 0.44, "unenhanced_sommerfeld_coefficient_mJ_per_K2_per_mol_of_atoms": 1.04, "density_g_per_cm3": 4.89, "volume_Å3_per_atom": 29.06, "magnetic_order": "none", "dimensions_of_bonding": 2, "is_polar": false, "nearest_neighbours_Å": {"La–Cl": 2.95, "La–Se": 2.97}, "neighbours": {"La": "3 Cl at 2.95 Å and 3 Se at 2.97 Å [LaCl₃Se₃ octahedron]", "Se": "6 La at 2.97 Å", "Cl": "3 La at 2.95 Å"}, "lowest_mixture_of_other_formulas": [{"formula": "LaCl3", "space_group": "P6_3/m", "share_of_atoms": 0.4, "formation_energy_eV_per_atom": -2.871, "structure_is_from": "the Materials Project"}, {"formula": "LaSe", "space_group": "Fm-3m", "share_of_atoms": 0.4, "formation_energy_eV_per_atom": -2.274, "structure_is_from": "the Materials Project"}, {"formula": "LaCl", "space_group": "P6_3/mmc", "share_of_atoms": 0.2, "formation_energy_eV_per_atom": -1.954, "structure_is_by_analogy": true}], "energy_above_that_mixture_meV_per_atom": 35}, "structure": {"cell": {"a": 4.229, "c": 28.15}, "sites": [["La", "6c", 0, 0, 0.3931], ["Se", "3a", 0, 0, 0], ["Cl", "6c", 0, 0, 0.2148]], "relaxed_in": "r²SCAN+rVV10", "before_relaxation": {"source": "a calculated one from the Open Quantum Materials Database", "space_group": "R-3m", "cell": {"a": 4.243, "c": 30.715}, "sites": [["La", "6c", 0, 0, 0.3879], ["Se", "3a", 0, 0, 0], ["Cl", "6c", 0, 0, 0.2248]]}}, "notes_on_the_results": {"notes": ["DFT reaches this structure both by itself and after a learned potential has taken the relaxation's first steps. No distortion of lower symmetry was looked for, except any that an order of spins or orbitals brings, so the crystal may be unstable against one.", "Through its 3 Se and 3 Cl, La shares edges with 9 La, and corners with 3 La (La–Se–La 180°).", "The strongest bonds, judged by their lengths, form layers, and the shortest contact between those is Cl–Cl at 3.65 Å.", "No lower state came from starting with parallel or opposed spins. The first, coarse run had moments, which died in the relaxation."]}, "run_times": {"relaxation_and_ground_state": ["The learned potential PET-MAD, first guess at the structure, which DFT may not use (5 atoms): 14 s on 4 vCPUs (AMD EPYC).", "r²SCAN+rVV10 single point, 8 runs (5 atoms): from 8 s (64 k-points, spin-polarised) to 36 s (338 k-points, spin-polarised, light settings) on 4 vCPUs (Intel Xeon), summing to 2.6 min.", "r²SCAN+rVV10 single point, 4 runs (10 atoms, spin-polarised, light settings): from 6 s (169 k-points) to 14 s (196 k-points) on 16 vCPUs (Intel Xeon), summing to 41 s.", "r²SCAN+rVV10 relaxation, 3 runs (5 atoms): from 11 s (722 k-points, 4 steps) to 17 s (338 k-points, spin-polarised, 7 steps) on 16 vCPUs (Intel Xeon), summing to 45 s.", "r²SCAN+rVV10 relaxation, 3 runs (5 atoms, 100 k-points): from 9 s (2 steps) to 17 s (spin-polarised, 6 steps) on 4 vCPUs (Intel Xeon), summing to 42 s.", "r²SCAN+rVV10 single point with band energies (5 atoms, 392 k-points, bands at 180 k-points): 7 s on 16 vCPUs (Intel Xeon).", "Together these used 39 vCPU-minutes."]}}